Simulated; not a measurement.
{"molecule": "SbO2F", "what": "The cross section and rate for the ionisation of fluorodioxoantimony by electrons, with its polarisability, in the gas", "formula": "FO2Sb", "about": "Each species is calculated as one molecule in vacuum, in its lowest form found. Molecules are chosen to fill series, and some have never been made.", "series": ["The ions of MO2F, in the gas", "The ions of SbO2X, in the gas", "The ions of SbOₙF, in the gas"], "method": {"structure": "The lowest form found of the neutral, a singlet, from starts that the learned potential OrbMol-v2 proposed. It was relaxed in ωB97X-D3(BJ), in PySCF.", "cross_section": "The binary-encounter-Bethe (BEB) model of Kim and Rudd (Phys. Rev. A 50, 3954), a formula with no fitted constant, on the binding and kinetic energies of Hartree–Fock orbitals from PySCF 2.15.1. Those are in def2-TZVP. The level with the largest share (52%) of the orbital that ωB97X-D3(BJ)'s ion lacks is moved to ωB97M-V's vertical ionisation energy, as is any that lies above that, and the others keep Hartree–Fock's energies, which are often too deep. The rates depend strongly on those levels, so they're rougher than the peak. It's the total over all the ions that a collision gives, but leaves out excitation followed by autoionisation. Orbitals of like energies are listed together. Atoms beyond Ne have that basis uncontracted, and SBKJC core potentials, after Huo and Kim (Chem. Phys. Lett. 319, 576). Ionisation from those cores is left out.", "on_G₀W₀'s_levels": "The same sum, on ωB97X-D3(BJ)'s orbitals in that basis, with their binding energies from PySCF's G₀W₀ (density-fitted, by analytic continuation), and with no level moved. Each estimates a band of the photoelectron spectrum, without spin–orbit coupling, though beyond about 20 eV a real band often breaks up into satellites. Levels that DFT puts deeper than 40 eV only keep DFT's energies, and are marked so. A level's make-up is Löwdin's, in the free atoms' orbitals.", "dipole_and_polarisability": "ωB97M-V without its VV10 term, in PySCF, with all electrons in x2c-TZVPPall and diffuse functions. The polarisability is the electronic part alone, from the dipole in small static fields."}, "checks_against_measurements": ["On 13 measured peak cross sections of main-group molecules (etchants, CO2 and halides of Si, Ga, Ge and Sn), BEB on Hartree–Fock's levels is off by a mean of 1.54 Å² (20.6%), and it misses the limits that were set beforehand (20% in values, 50% in their differences, and 85% of those with the right sign). Its mean signed error is -9.8%, and its largest is 3.71 Å². Its differences between related molecules are 38% off, and 10 of the 11 that are clearly not zero have the right sign. On those 13, BEB on G₀W₀'s levels is off by 22.7%, and misses the limits too. On 7 more (alcohols, oxides of nitrogen and C2H2), which are too few to judge, the two are off by 12.5% and 20.6%, or 16.1% and 19.5% with a rough value for SiMe4.", "The rates, and the cross sections away from the peak, aren't checked.", "On 240 measured photoelectron bands up to 20 eV, of 50 small closed-shell molecules with no metal (matched in order), G₀W₀ is off by a mean of 0.24 eV (1.6%) and at most 1.0 eV, which passes the limit of 3% that was set beforehand. On 58 measured first bands of closed shells, many with heavy atoms, G₀W₀ is off by a mean of 0.15 eV (1.3%) and at most 0.5 eV, which passes the limit of 3% that was set beforehand. Radicals' aren't checked.", "On 16 measured polarisabilities (of hydrides, halides, three metallocenes and OsO4), ωB97M-V is off by a mean of 0.31 Å³ (3.6%), which passes the limit of 6% that was set beforehand, as do its trends. It had no case like this one, so this counts as unchecked."], "vertical_ionisation_energy_eV": {"ωB97M-V": 11.96, "PBE0-D3(BJ)": 11.84, "r²SCAN-D4": 11.65, "B2GP-PLYP-D3(BJ)": 12.11, "CCSD(T)": 12.06}, "Hartree–Fock_orbitals_[binding_eV,kinetic_eV,electrons]": [[13.5, 57.0, 2], [13.8, 59.4, 2, "moved to the ionisation energy"], [14.4, 59.9, 2], [14.7, 57.0, 2], [14.8, 49.4, 2], [17.3, 54.4, 2], [18.7, 79.8, 4], [21.3, 59.5, 2], [35.2, 72.6, 4], [43.6, 103.0, 2], [560.6, 794.8, 4], [716.3, 1013.5, 2]], "BEB_cross_section_Å²": {"12 eV": 0.00223, "15 eV": 0.285, "20 eV": 1.46, "30 eV": 3.63, "50 eV": 5.78, "70 eV": 6.56, "100 eV": 6.79, "200 eV": 5.89, "500 eV": 3.72, "1000 eV": 2.32}, "its_peak": {"eV": 96, "Å²": 6.79}, "BEB_rate_coefficient_for_Maxwellian_electrons_m³_per_s": {"kT = 2 eV": {"value": 4.5e-17, "with_the_methods'_highest_and_lowest_ionisation_energies": [4.3e-17, 5e-17]}, "kT = 3 eV": {"value": 5.7e-16, "with_the_methods'_highest_and_lowest_ionisation_energies": [5.5e-16, 6e-16]}, "kT = 5 eV": {"value": 5.2e-15, "with_the_methods'_highest_and_lowest_ionisation_energies": [5.1e-15, 5.3e-15]}, "kT = 10 eV": {"value": 3.5e-14, "with_the_methods'_highest_and_lowest_ionisation_energies": [3.5e-14, 3.5e-14]}}, "on_G₀W₀'s_levels": {"G₀W₀_levels_[binding_eV,kinetic_eV,electrons,make-up]": [[12.1, 60.5, 4, "98% O 2p"], [12.7, 61.0, 2, "83% O 2p"], [13.4, 51.7, 2, "69% O 2p"], [13.8, 63.2, 2, "78% O 2p"], [15.9, 61.3, 2, "38% O 2p, 37% F 2p"], [16.3, 76.6, 4, "86% F 2p"], [19.2, 56.7, 2, "40% F 2p, 25% Sb 5s"], [29.6, 72.5, 4, "78% O 2s"], [37.3, 102.7, 2, "89% F 2s"], [524.0, 794.0, 4, "100% O 1s", "DFT's"], [674.5, 1012.9, 2, "100% F 1s", "DFT's"]], "BEB_cross_section_Å²": {"15 eV": 0.574, "20 eV": 2.09, "30 eV": 4.51, "50 eV": 6.88, "70 eV": 7.68, "100 eV": 7.85, "200 eV": 6.72, "500 eV": 4.2, "1000 eV": 2.61}, "its_peak": {"eV": 92, "Å²": 7.87}, "BEB_rate_coefficient_for_Maxwellian_electrons_m³_per_s": {"kT = 2 eV": 7.5e-17, "kT = 3 eV": 8.6e-16, "kT = 5 eV": 7.1e-15, "kT = 10 eV": 4.4e-14}, "agreement": "Its first level, at 12.09 eV, is 1% above ωB97M-V's vertical ionisation energy. Its peak is 16% above that on Hartree–Fock's levels, and its rate at kT = 3 eV is 51% above theirs."}, "in_ωB97M-V": {"dipole_moment_D": 0.04, "mean_polarisability_Å³": 6.35}, "atoms_in_ωB97X-D3(BJ)_Å": "Sb 0.000 0.000 0.000; O -0.600 -0.357 -1.637; O 1.170 0.985 0.910; F -0.959 -1.061 1.224", "run_times": ["ωB97X-D3(BJ) relaxations of a neutral species, with its vibrations, and its single points in four functionals and with spin–orbit coupling, and its ions at that structure, its Hartree–Fock orbitals and its dipole in small fields, in PySCF (4 atoms): 622 s on 4 vCPUs (AMD EPYC).", "ωB97X-D3(BJ) single points of a neutral and its cation, with the neutral's Hartree–Fock orbitals and G0W0 levels, in PySCF (4 atoms): 42 s on 4 vCPUs (AMD EPYC)."]}